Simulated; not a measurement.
{"fragment": "O2", "formula": "O2", "covered_by": "PF3*, 3 in the cell, or 2.9 a nm²", "face": "Ir(111)", "about": "Part of a network of reactions for the thermal atomic layer deposition of Ir on itself. The slab was cut from the crystal at rev-vdW-DF2's lattice (a = 3.859 Å), and is 11.1 Å thick, with its lowest 67% of atoms held. In rev-vdW-DF2's tests of this slab with Cl, CO and an adatom, a finer k-mesh than the energies' moved an energy of adsorption by up to 0.02 eV (1.0%), a wider cell (where the site was the same) by 0.05 eV (2.3%), and more held layers by 0.06 eV (2.9%), where the percentages are of those energies' mean size.", "method": "Plane-wave PAW DFT in our DFT code. rev-vdW-DF2 made the structures and vibrations, from starts that learned potentials proposed, and r²SCAN+rVV10, optB88-vdW and RPBE are single points on those structures. optB88-vdW is close kin to rev-vdW-DF2, so their agreement shows little. RPBE has no dispersion, so it binds large fragments too weakly, to the slab and to each other. A star marks what is adsorbed. Energies are electronic, with no zero-point energy unless they say so. PET-MAD ran with D3 dispersion. The slab is Ir96, with its lowest 64 atoms held, in a cell of 1.03 nm² by 27.5 Å, with a dipole correction. Its k-mesh is 2×2 shifted for structures and 3×3 shifted for energies, which are extrapolated from a Gaussian smearing of 0.2 eV. Each energy had a search for lower electronic states. rev-vdW-DF2's also tested for a magnet, and the other methods have spin only where it found one. In a bond or a structure the slab's atoms are marked (s) and the layer's (l), and z is from the slab's highest atom under the layer alone. Atoms count as bonded within 1.22 times the sum of their covalent radii plus 0.1 Å, and hollows of different stacking aren't told apart. Wavenumbers are with the slab held still, so by the reduced mass the stretch of a bond to one of its atoms is too low, by up to about half where that atom is much the lighter. The layer is held still too, so the stretch of a heavy atom's bond to one of its light atoms can be several times too low. The layer's copies are spectators, and whatever the equation names is added to them. Every structure has that same count, which stay whole on the slab but are arranged anew, and its energy is taken against the layer alone, as its own search arranged it, which needn't be the lowest way. What is added can squeeze the spectators into the rest of a small cell, which can cost more than on a wide face at this coverage. Only a metal atom that is added, bare or in a complex, may bond to spectators, and not if one of its ligands is their like. Any other bond to one counts as another species, and so as another step. Whether such a layer would form, or last at a process's temperature, isn't tested here.", "the_layer_alone_in_rev-vdW-DF2": {"copies_by_their_bonds": {"P to 1 Ir": 3}}, "known_errors": ["Against 9 binding energies of H, O and small molecules on Ru, Rh and Ir, derived from measurements, the mean absolute error was 0.33 eV (29% of the mean size) in rev-vdW-DF2, 0.49 (43%) in r²SCAN+rVV10, 0.33 (29%) in optB88-vdW and 0.29 (25%) in RPBE. In rev-vdW-DF2, all of them were too strong. RPBE's error is mostly that of NH₃ and two alkanes, which it binds too weakly or not at all. In rev-vdW-DF2, 7 differences between them of over 0.2 eV (0.61 on average) were 25% off, and 100% had the right sign. So rev-vdW-DF2 missed our pass mark (0.2 eV and 25%, with differences under 50% off and 85% right in sign). Trends between faces are barely tested. No measured case had a halogen, a precursor or a large ligand, or was on Mo or a compound.", "That check is of clean faces. Among spectators only two values were checked, water's binding among O on Ru and CO's barrier to burning among O on Rh (with 0.44 of a layer, against the measured 0.5), and the mean absolute error was 0.18 eV (20% of the mean size) in rev-vdW-DF2, 0.33 (37%) in r²SCAN+rVV10, 0.18 (21%) in optB88-vdW and 0.27 (30%) in RPBE. These are too few for a pass.", "A lower arrangement may exist. A fragment that is no step's reactant has seldom had such a start.", "Of 161 random states and tops on covered faces, a search twice as long from another seed found one lower by over 0.1 eV for 29 (18%), by 1.12 eV at most, and only a higher one for 25. It found one for 1 of the 2 that had none.", "In 14 random cases with no spin in the narrower cells, VASP's r²SCAN+rVV10 gave the saddles' heights over their two ends within 0.008 eV of this program's on average (1.0% of their mean size), and 0.04 eV at worst."], "search": "The learned potential PET-MAD relaxed 56 starts, and then 32 changes to the lowest. The starts brought the free molecule down onto the layer or into a hole in it, or took its poses from the clean face, so a lower form may lie behind a barrier. Some were set aside, as it bonded to a spectator (1 start). Another learned potential relaxed the lowest again. DFT relaxed 5 of the proposed structures.", "reaction": "O2(g) → O2*", "its_energy_eV": {"covered": {"rev-vdW-DF2": -1.55, "r²SCAN+rVV10": -1.52, "optB88-vdW": -1.59, "RPBE": -0.74, "range": "0.85 eV, 63% of their mean size (0.07 eV without RPBE)", "signs": "agree"}, "clean": {"rev-vdW-DF2": -1.59, "r²SCAN+rVV10": -1.55, "optB88-vdW": -1.61, "RPBE": -0.87}}, "rise_from_the_clean_face_eV": {"rev-vdW-DF2": 0.04, "r²SCAN+rVV10": 0.03, "optB88-vdW": 0.02, "RPBE": 0.13, "range": "0.11 eV, of values near zero (0.02 eV without RPBE)", "signs": "too near zero to tell"}, "in_rev-vdW-DF2": {"bonded": "O to 1 Ir (×2)", "bonded_on_the_clean_face": "O to 1 Ir (×2)", "bonds_to_the_slab_Å": {"O1–Ir(s)": [1.98], "O2–Ir(s)": [1.98]}, "own_bonds_Å": {"O1–O2": 1.41}, "bader_charge_e": -0.69, "bader_charges_e": {"O1": -0.35, "O2": -0.34}, "work_function_eV": {"the_layer_alone": 5.55, "with_it": 5.67}, "wavenumbers_cm-1": "139 229 262 446 573 701", "to_the_nearest_spectators_Å": ["O1–P(l) 3.23", "O1–F(l) 3.89", "O2–F(l) 4.08"], "structure_Å": "O1 0.00 0.00 1.74; O2 0.66 -1.24 1.75; Ir(s) -0.34 0.54 -0.13; Ir(s) 0.99 -1.80 -0.12; P(l) -3.17 0.46 2.15; F(l) 3.33 1.63 2.92; F(l) 3.73 -3.68 2.89"}, "run_times": ["a search for a fragment's layers with the learned potential PET-MAD (128 atoms): 2,328 s on 16 vCPUs (AMD EPYC).", "anneals by molecular dynamics, and relaxations with a learned potential, and not DFT (108 atoms): 124 s on one shared H100.", "relaxations with a learned potential, and not DFT, 2 runs (108 to 110 atoms): 2 to 3 s each on one shared H100.", "rev-vdW-DF2 relaxation of a slab in our DFT code, 10 runs (108 to 110 atoms): 72 to 439 s each on 16 vCPUs (AMD EPYC, Intel Xeon).", "rev-vdW-DF2 single point on a slab in our DFT code, with a search for lower electronic states, 3 runs (108 to 110 atoms): 36 to 894 s each on 16 vCPUs (AMD EPYC, Intel Xeon).", "a search for a fragment's poses with the learned potential PET-MAD (98 atoms): 191 s on 16 vCPUs (AMD EPYC).", "a search for a fragment's poses among spectators with the learned potential PET-MAD (110 atoms): 446 s on 16 vCPUs (Intel Xeon).", "r²SCAN+rVV10 single point on a slab in our DFT code, with a search for lower electronic states, 2 runs (108 to 110 atoms): 253 to 278 s each on 16 vCPUs (AMD EPYC).", "optB88-vdW single point on a slab in our DFT code, with a search for lower electronic states, 2 runs (108 to 110 atoms): 64 to 97 s each on 16 vCPUs (AMD EPYC).", "RPBE single point on a slab in our DFT code, with a search for lower electronic states, 2 runs (108 to 110 atoms): 71 to 80 s each on 16 vCPUs (AMD EPYC).", "rev-vdW-DF2 force constants of an adsorbate by finite differences in our DFT code (110 atoms): 707 s on 16 vCPUs (AMD EPYC)."]}